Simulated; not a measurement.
{"property": "formation energy and charge levels of a defect in a 2D semiconductor or insulator", "host": "monolayer PdSe₂ (pentagonal)", "formula": "PdSe2", "defect": "Li on a site of Se", "symbol": "Li_Se", "series": ["Atoms on a site of Se, in monolayer PdSe₂, with what is put in changing", "Monolayers with Li on the site of an anion, with the host changing"], "method": "Plane-wave PAW DFT in our DFT code, on a free-standing monolayer that repeats only in its plane, with no symmetry and no vibrations. r²SCAN+rVV10 made 86 rough relaxations in a cell of 48 sites at one k-point, from different sites, remade bonds, random moves and net spins, and from the lowest neutral shapes among 120 relaxations in a learned potential. The search had no starts from the learned potential PET-MAD. In 3,051 other cases its starts gave a neutral form over 0.1 eV (4% of a typical gap) below the other first starts' in 1.0%, and such a form of another defect in 2.4%. That test covered only neutral states. r²SCAN+rVV10 relaxed the lowest few at each charge in the main cell of 72 sites at Γ, and HSE06, which has no dispersion here, relaxed the lowest few of those, and each charge's shape at the next. r²SCAN+rVV10 also tried HSE06's lowest. rev-vdW-DF2 relaxed only r²SCAN+rVV10's lowest, or failing that HSE06's. Each of these three functionals has its own lattice, which is held. Forces were brought under 0.025 eV/Å. The charges from −2 to +2 were tried. The screened hybrid is a single point on HSE06's structure. It is r²SCAN with a share of exact exchange that follows the sheet's calculated screening, from 7% at short range to 100% at long range. Spin–orbit coupling is only in the values that name it, which are single points with any moment along the normal. Each listed charge's lowest state in the main cell was tested by our DFT code's search for lower electronic states. A charged cell is corrected to a lone defect by our own form of the dielectric-slab correction (after Komsa and others, Phys. Rev. X 4, 031044), with r²SCAN+rVV10's static polarisabilities and the far atoms' potentials. VASP 6.6.1 repeated r²SCAN+rVV10's structures as single points.", "lab_check_and_known_error": "This kind missed its lab check for levels, sites and ionisation energies, and passed it for the type of doping. The levels were measured by tunnelling in Mo and W dichalcogenides on substrates, while these sheets are free, and are themselves uncertain by 0.1 to 0.35 eV. With spin–orbit shifts added, HSE06's one-electron levels missed 21 measured depths by 0.30 eV on average (14% of the gap, against a mark of 10%), mostly by being shallower, and ordered 87% of clearly different pairs rightly. Its charge transition levels missed 12 by 0.29 eV (15%), the screened hybrid's by 0.27 (14%), and both ordered only 55% rightly. HSE06 had the measured type of doping in 24 of 26 cases, and the site, shape or spin in 10 of 14, some of them measured on thicker crystals, and two hosts' ionisation energies missed by 3% on average. Before doubtful measurements were set aside those were 25 of 29, 10 of 15 and, for three hosts, 6%. No formation energy was checked against a measurement. In r²SCAN+rVV10, and mostly in Mo and W dichalcogenides, a cell about twice as large moved formation energies and levels by 0.02 eV on average (under 1% of the mean energy or gap), though a shallow carrier's can move by 0.2. In that functional VASP repeated 49 formation energies to 0.02 eV on average (0.7% of their mean size), and 99 levels to under 0.01 eV (0.3% of the gap). In 59 cases from across this kind, a search with three times the starts found an HSE06 state that was over 0.1 eV lower (4% of a typical gap) at 10 of 195 charges, by up to 0.85 eV, though at none in a Mo or W dichalcogenide.", "definitions": "A defect counts as named while its guests stay near their sites and no other atom leaves its own by most of a bond. Other defects of the same atoms, such as swaps, weren't searched in full. Charge transition levels are thermodynamic, between the lowest shapes and spins found at each charge, and include the weakly screened energy of charging a sheet in vacuum. Of the band gaps, only the screened hybrid's and G₀W₀'s have that energy too, so a level just beyond another method's edge (a negative depth) can be inside a free sheet's gap. The screened hybrid's depths can be a few tenths of an eV too large, as its gap is mostly wider than G₀W₀'s and lacks spin–orbit coupling. A substrate or a dielectric would narrow the gap, and make donors and acceptors shallower. A carrier spreads over the cell if its mean weight on the outer half of the atoms is over 60% of that on all. A charge that is only such a carrier isn't counted, and a method that doesn't hold a charge has no value for its levels. A defect that is positive at mid-gap acts as a donor, and one that is negative as an acceptor, while a neutral one may still be a deep trap. There two charges are given where a level lies within 0.1 eV, and a neutral defect's spread carrier counts as given up. The screening length is 2π times the in-plane polarisability. One-electron levels are Kohn–Sham eigenvalues above that method's valence band, aligned by the far atoms with no charge correction. They're among the ten bands on either side of the last filled one, less those that spread over the cell. Without spin or spin–orbit coupling each holds two electrons. HSE06's solid reservoirs have r²SCAN+rVV10's cells, which are scaled to its own minimum unless they hold layers, chains or molecules. In a limit that is rich in one of the host's elements, the monolayer sets the other's, and no further compound is considered. A method in which the monolayer is unstable against its elements has no such limits. Heights count from the bent sheet, and nearest atoms are in Å from the defect's middle, with z along the normal. Moments are Hirshfeld's. A small v is a vacancy.", "notes": ["HSE06 suits metals poorly, so its formation energies that rest on metallic Pd are less sure, though the levels don't rest on that. In HSE06, r²SCAN+rVV10 and rev-vdW-DF2 that metal has a cohesion of about 3.0, 4.4 and 4.0 eV an atom.", "Li_Se(-1) has opposed moments in HSE06, which favours them, so it may be a broken-symmetry stand-in for the true spin state. Its largest moment is 0.4 μB there, and 0.0 in r²SCAN+rVV10.", "At the charge +2, r²SCAN+rVV10 didn't hold a further hole at the defect.", "At the charge +1 the atoms ended in HSE06 as another defect than when neutral, or didn't settle, so the levels and the stable charges leave it out.", "In HSE06 the level to the charge -2 lies well inside the conduction band, and isn't listed."], "host_values": {"lattice_constants_Å": {"HSE06": [5.681, 5.846], "r²SCAN+rVV10": [5.642, 5.846], "rev-vdW-DF2": [5.678, 5.882]}, "bonds_in_HSE06_Å": {"Se–Se": [2.37], "Pd–Se": [2.43, 2.44]}, "band_gap_eV": {"HSE06": 2.21, "screened hybrid": 2.8, "r²SCAN+rVV10": 1.61, "rev-vdW-DF2": 1.39, "r²SCAN+rVV10 with spin–orbit coupling": 1.6, "G₀W₀ from r²SCAN, on HSE06's structure": 2.54}, "valence_band_from_the_vacuum_eV": {"HSE06": -5.97, "screened hybrid": -6.3, "r²SCAN+rVV10": -5.61, "rev-vdW-DF2": -5.6, "r²SCAN+rVV10 with spin–orbit coupling": -5.61}, "static_screening_length_in_r²SCAN+rVV10_Å": 28.5, "formation_energy_eV_per_formula_unit": {"HSE06": -1.3, "r²SCAN+rVV10": -0.51, "rev-vdW-DF2": -0.38}}, "formation_energy_when_neutral_eV": {"from bcc Li and solid Se (P3_121)": {"HSE06": 1.06, "r²SCAN+rVV10": 0.89, "rev-vdW-DF2": 0.77, "r²SCAN+rVV10 in VASP": 0.88}, "on the two limits": "They are lower bounds, since a guest's own compounds with the host's elements may form first, which can raise them by several eV.", "Se-rich, with Li from bcc Li": {"HSE06": 1.06, "r²SCAN+rVV10": 0.89, "rev-vdW-DF2": 0.77}, "Pd-rich, with Li from bcc Li": {"HSE06": 0.41, "r²SCAN+rVV10": 0.64, "rev-vdW-DF2": 0.58}}, "charge_with_the_Fermi_level_at_mid_gap": {}, "charges_stable_within_the_gap": {"HSE06": [0, -1], "screened hybrid": [0, -1]}, "charge_transition_levels": [{"transition": "(0/-1)", "from_the_vacuum_eV": {"HSE06": -4.15, "screened hybrid": -4.2, "r²SCAN+rVV10": -4.2, "rev-vdW-DF2": -4.39, "r²SCAN+rVV10 with spin–orbit coupling": -4.2, "r²SCAN+rVV10 in VASP": -4.21}, "above_the_valence_band_eV": {"HSE06": 1.82, "screened hybrid": 2.1, "r²SCAN+rVV10": 1.41, "rev-vdW-DF2": 1.21, "r²SCAN+rVV10 with spin–orbit coupling": 1.41}, "below_the_conduction_band_eV": {"HSE06": 0.39, "screened hybrid": 0.7, "r²SCAN+rVV10": 0.2, "rev-vdW-DF2": 0.19, "r²SCAN+rVV10 with spin–orbit coupling": 0.2}}], "agreement_of_the_methods": "HSE06, r²SCAN+rVV10 and rev-vdW-DF2 agree on the sign of the formation energy from the elements, and span 0.29 eV, or 27% of the largest. From the vacuum, the 4 functionals' (0/-1) levels span 0.24 eV, or 11% of HSE06's gap.", "states": [{"charge": 0, "method": "HSE06", "net_spin_μB": 1, "structure": "One Li lies 0.64 Å beyond the sheet's outer plane of atoms, in a hollow, with 2 Se at 2.45 and 2.81 Å and 2 Pd at 2.57 and 2.67 Å. A site of Se is empty, and around it Pd–Pd is 4.06 Å, against 4.08 Å in the perfect sheet and Pd–Se is 2.91 and 3.57 Å, against 3.60 and 3.74 Å in the perfect sheet. Of the host's atoms, these have drawn together: Pd–Se from 3.60 to 2.91 Å. The sheet bends by 0.2 Å across the cell.", "largest_moments_μB": ["Pd 0.45", "Se 0.18", "Se 0.07"], "Bader_charges_e": ["Li +0.89"], "one_electron_levels_in_the_gap_eV": {"HSE06": ["0.66: up, filled, 57% on Se, 39% on Pd", "1.73: up, empty, 52% on Se, 47% on Pd", "1.61: down, empty, 51% on Se, 48% on Pd", "1.98: down, empty, 49% on Se, 48% on Pd"], "r²SCAN+rVV10 with spin–orbit coupling": ["0.63: filled", "1.04: empty", "1.18: empty", "1.31: empty"]}, "nearest_atoms": ["Li -0.69 -0.28 1.35", "Se -0.13 1.52 -0.22", "Pd 2.73 1.05 -0.08", "Pd 0.12 -2.04 -0.34", "Pd -2.64 0.96 0.01", "Se -2.08 -1.20 -0.92", "Se 2.27 -2.60 0.64", "Se 2.33 3.21 0.91", "Se 3.47 -1.20 -0.84", "Se -3.33 -2.64 0.52", "Pd 0.15 3.92 0.23"]}, {"charge": -1, "method": "HSE06", "net_spin_μB": 0, "structure": "One Li lies 0.49 Å outwards and 1.24 Å sideways from a site of Se, with 2 Se at 2.38 and 2.78 Å and 2 Pd at 2.53 and 2.74 Å. From it, that site's other neighbours are 1 Pd at 3.76 Å. The sheet bends by 0.2 Å across the cell.", "largest_moments_μB": ["Pd 0.41", "Pd -0.40", "Se 0.16", "Se -0.11", "Se -0.05", "Se 0.05"], "Bader_charges_e": ["Li +0.89"], "one_electron_levels_in_the_gap_eV": {"HSE06": ["0.14: up, filled, 70% on Se, 29% on Pd", "0.73: up, filled, 56% on Se, 39% on Pd, 5% on Li", "0.12: down, filled, 71% on Se, 29% on Pd", "1.14: down, filled, 55% on Se, 43% on Pd", "1.94: down, empty, 50% on Pd, 46% on Se"], "r²SCAN+rVV10 with spin–orbit coupling": ["0.00 (×2): filled", "0.03 (×2): filled", "0.16 (×2): filled", "0.88 (×2): filled", "1.34 (×2): empty"]}, "charge_correction_eV": 0.61, "nearest_atoms": ["Li -0.59 -0.17 1.14", "Se -0.49 1.51 -0.54", "Pd 2.75 0.85 -0.26", "Pd 0.08 -2.13 -0.32", "Pd -2.83 0.89 -0.04", "Se -2.15 -1.29 -0.87", "Se 2.13 3.02 0.69", "Se 2.23 -2.73 0.62", "Se 3.42 -1.40 -0.92"], "next_states_found": [{"higher_by_eV": {"HSE06": 0.05}, "net_spin_μB": 0, "structure": "One Li lies 0.44 Å outwards and 1.03 Å sideways from a site of Se, with 2 Se at 2.37 and 2.78 Å and 2 Pd at 2.47 and 2.86 Å. From it, that site's other neighbours are 1 Pd at 3.44 Å. Around a taken site of Se, Pd–Se has closed from 3.60 to 3.12 Å. The sheet bends by 0.2 Å across the cell."}, {"higher_by_eV": {"HSE06": 0.06}, "net_spin_μB": 2, "structure": "One Li lies 0.52 Å beyond the sheet's outer plane of atoms, with 2 Se at 2.40 and 2.76 Å and 2 Pd at 2.54 and 2.69 Å. A site of Se is empty, and around it Pd–Pd is 4.14 Å, against 4.08 Å in the perfect sheet and Pd–Se is 3.34 and 3.61 Å, against 3.60 and 3.74 Å in the perfect sheet. The sheet bends by 0.3 Å across the cell."}]}], "run_times": ["r²SCAN+rVV10 single point in our DFT code (48 atoms): 26 s on 4 vCPUs (AMD EPYC).", "r²SCAN+rVV10 rough relaxations of the search, up to eight in turn, in our DFT code, 19 runs (48 atoms): 91 to 2,570 s each on 4 vCPUs (AMD EPYC 9755).", "relaxations with a learned potential, and not DFT (48 atoms): 3 s on one shared H100.", "r²SCAN+rVV10 single point in our DFT code, 6 runs (72 atoms): 30 to 163 s each on 16 vCPUs (AMD EPYC, AMD EPYC 9755).", "r²SCAN+rVV10 relaxation in our DFT code, 14 runs (72 atoms): 151 to 660 s each on 16 vCPUs (AMD EPYC 9755, Intel Xeon 6975P-C).", "HSE06 single point in our DFT code (72 atoms): 16 s on one H200.", "HSE06 relaxation in our DFT code, 14 runs (72 atoms): 12 to 39 s each on one H100.", "HSE06 search for a lower electronic state in our DFT code, 6 runs (72 atoms): 27 to 82 s each on one H100.", "r²SCAN+rVV10 search for a lower electronic state in our DFT code, 6 runs (72 atoms): 302 to 818 s each on 16 vCPUs (AMD EPYC 9755).", "screened hybrid single point in our DFT code (72 atoms): 26 s on one H200.", "screened hybrid single point with a search for a lower electronic state in our DFT code, 4 runs (72 atoms): 38 to 83 s each on one H100.", "rev-vdW-DF2 single point in our DFT code (72 atoms): 23 s on 16 vCPUs (AMD EPYC).", "rev-vdW-DF2 relaxation with a search for a lower electronic state in our DFT code, 4 runs (72 atoms): 110 to 369 s each on 16 vCPUs (AMD EPYC 9755).", "r²SCAN+rVV10 spin–orbit single point in our DFT code (72 atoms): 11 s on one H200.", "r²SCAN+rVV10 spin–orbit single point with a search for a lower electronic state in our DFT code, 4 runs (72 atoms): 17 to 31 s each on one H100."]}